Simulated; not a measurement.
{"series": "On LaF₃(0001), a reagent hands one I to one La atom, and leaves with one of the surface's halogen atoms", "what_changes": "the reagent", "about": "These values are gathered from the members' own records, and the series may have further members that aren't given here. A pair of members is compared in the methods that have both. The methods disagree on it if two put it in opposite orders, each by more than any stated margin, and it's otherwise too close to tell if one is within that margin. Signs are counted likewise. A percentage is null where the mean size is within the margin. Agreement between methods doesn't show that they're right.", "quantities": [{"quantity": "the barrier from the lowest earlier minimum on the surface to the saddle, in eV", "methods_and_checks": ["A model of a step in thermal atomic layer etching. Materials and reagents are varied systematically, so this pair needn't be a known or workable etch. A star marks what is bound to the surface. Each gas is the one written molecule, though some would condense or form dimers, as those of Al and Ga do strongly. Plane-wave PAW DFT on slabs in the DFT code, with no zero-point terms. A learned potential proposed the structures, r²SCAN+rVV10 converged them, and any other method is a single point on those. This sort missed our check against the temperatures at which chlorosilanes begin to exchange Cl for F on fluoride powders, which tests only an order. Over 14 cases, the path's highest point over the free reagent in r²SCAN+rVV10 put 16 of 22 like pairs (73%) in the measured order, where the mark was 75% and chance gives 50%. No other reagent or sort of surface was tested. Si(CH₃)₄, which doesn't react, lay above SiCl₄ on 5 of the 5 fluorides that have both values, where the mark was 5 of 6. No single step's measured barrier was found. RPBE has no dispersion term, so can put a state that dispersion binds, as it does a large adsorbed molecule, far too high. The methods' agreement is therefore also counted without it. A search with twice the effort and another seed led DFT to a highest saddle or a product over 0.1 eV lower in 8 of 28 repeated cases (by up to 1.19 eV), and to another sort of outcome in 3. On bare oxides alone, it found a lower one in 4 of 7. "], "members": [{"member": "HI", "note": "F* + HI → I* + HF. H goes to a bridging F that isn't bonded to that La atom. The H–F bond is already made at the path's start, and its forming may have a barrier. In r²SCAN+rVV10 this path's own products lie 0.2 eV above the saddle. Its own record lists a doubt. Its saddle is very loose, or another motion's.", "r²SCAN+rVV10": 0.02, "HSE06-D3(BJ)": 0.01, "rev-vdW-DF2": 0.06, "RPBE": 0.1, "ωB97M-V": -0.01}, {"member": "SiI₄", "note": "F* + SiI₄ → I* + SiFI₃. Si goes to a bridging F that isn't bonded to that La atom. Its own record lists a doubt.", "r²SCAN+rVV10": 0.53, "HSE06-D3(BJ)": 0.51, "rev-vdW-DF2": 0.53, "RPBE": 0.88, "ωB97M-V": 0.43}], "agreement": {"margin": 0.03, "all methods but RPBE": {"on_each_member's_sign": {"agree": 1, "disagree": 0, "too_close_to_tell": 1}, "on_each_pair's_order": {"agree": 1, "disagree": 0}}, "all methods": {"on_each_member's_sign": {"agree": 1, "disagree": 0, "too_close_to_tell": 1}, "on_each_pair's_order": {"agree": 1, "disagree": 0}}, "HSE06-D3(BJ) against r²SCAN+rVV10": {"on_each_member's_sign": {"agree": 1, "disagree": 0, "too_close_to_tell": 1}, "on_each_pair's_order": {"agree": 1, "disagree": 0}, "mean_difference": -0.015, "mean_absolute_difference_as_percent_of_the_mean_size": 5.5, "mean_absolute_difference_in_changes_between_members_as_percent_of_their_mean_size": 2.0}, "rev-vdW-DF2 against r²SCAN+rVV10": {"on_each_member's_sign": {"agree": 1, "disagree": 0, "too_close_to_tell": 1}, "on_each_pair's_order": {"agree": 1, "disagree": 0}, "mean_difference": 0.02, "mean_absolute_difference_as_percent_of_the_mean_size": 7.3, "mean_absolute_difference_in_changes_between_members_as_percent_of_their_mean_size": 7.8}, "ωB97M-V against r²SCAN+rVV10": {"on_each_member's_sign": {"agree": 1, "disagree": 0, "too_close_to_tell": 1}, "on_each_pair's_order": {"agree": 1, "disagree": 0}, "mean_difference": -0.065, "mean_absolute_difference_as_percent_of_the_mean_size": 23.6, "mean_absolute_difference_in_changes_between_members_as_percent_of_their_mean_size": 13.7}, "RPBE against r²SCAN+rVV10": {"on_each_member's_sign": {"agree": 1, "disagree": 0, "too_close_to_tell": 1}, "on_each_pair's_order": {"agree": 1, "disagree": 0}, "mean_difference": 0.215, "mean_absolute_difference_as_percent_of_the_mean_size": 78.2, "mean_absolute_difference_in_changes_between_members_as_percent_of_their_mean_size": 52.9}}}, {"quantity": "the largest rise on the whole way from the reactants to the products, any desorption included, in eV", "methods_and_checks": ["A model of a step in thermal atomic layer etching. Materials and reagents are varied systematically, so this pair needn't be a known or workable etch. A star marks what is bound to the surface. Each gas is the one written molecule, though some would condense or form dimers, as those of Al and Ga do strongly. Plane-wave PAW DFT on slabs in the DFT code, with no zero-point terms. A learned potential proposed the structures, r²SCAN+rVV10 converged them, and any other method is a single point on those. This sort missed our check against the temperatures at which chlorosilanes begin to exchange Cl for F on fluoride powders, which tests only an order. Over 14 cases, the path's highest point over the free reagent in r²SCAN+rVV10 put 16 of 22 like pairs (73%) in the measured order, where the mark was 75% and chance gives 50%. No other reagent or sort of surface was tested. Si(CH₃)₄, which doesn't react, lay above SiCl₄ on 5 of the 5 fluorides that have both values, where the mark was 5 of 6. No single step's measured barrier was found. RPBE has no dispersion term, so can put a state that dispersion binds, as it does a large adsorbed molecule, far too high. The methods' agreement is therefore also counted without it. A search with twice the effort and another seed led DFT to a highest saddle or a product over 0.1 eV lower in 8 of 28 repeated cases (by up to 1.19 eV), and to another sort of outcome in 3. On bare oxides alone, it found a lower one in 4 of 7. "], "members": [{"member": "HI", "note": "F* + HI → I* + HF. H goes to a bridging F that isn't bonded to that La atom. The H–F bond is already made at the path's start, and its forming may have a barrier. In r²SCAN+rVV10 this path's own products lie 0.2 eV above the saddle. In r²SCAN+rVV10 it is the leaving molecule's desorption (with any later settling of the surface), after the exchange, from the most strongly bound state that a separate search found, into which no path was calculated. Along the path alone it's 0.56 eV. Its own record lists a doubt.", "r²SCAN+rVV10": 0.67, "HSE06-D3(BJ)": 0.59, "rev-vdW-DF2": 0.57, "RPBE": 0.3, "ωB97M-V": 0.61}, {"member": "SiI₄", "note": "F* + SiI₄ → I* + SiFI₃. Si goes to a bridging F that isn't bonded to that La atom. Its own record lists a doubt.", "r²SCAN+rVV10": 0.85, "HSE06-D3(BJ)": 1.09, "rev-vdW-DF2": 0.67, "RPBE": 1.26, "ωB97M-V": 0.91}], "agreement": {"margin": 0.03, "all methods but RPBE": {"on_each_member's_sign": {"agree": 2, "disagree": 0}, "on_each_pair's_order": {"agree": 1, "disagree": 0}}, "all methods": {"on_each_member's_sign": {"agree": 2, "disagree": 0}, "on_each_pair's_order": {"agree": 1, "disagree": 0}}, "HSE06-D3(BJ) against r²SCAN+rVV10": {"on_each_member's_sign": {"agree": 2, "disagree": 0}, "on_each_pair's_order": {"agree": 1, "disagree": 0}, "mean_difference": 0.08, "mean_absolute_difference_as_percent_of_the_mean_size": 21.1, "mean_absolute_difference_in_changes_between_members_as_percent_of_their_mean_size": 177.8}, "rev-vdW-DF2 against r²SCAN+rVV10": {"on_each_member's_sign": {"agree": 2, "disagree": 0}, "on_each_pair's_order": {"agree": 1, "disagree": 0}, "mean_difference": -0.14, "mean_absolute_difference_as_percent_of_the_mean_size": 18.4, "mean_absolute_difference_in_changes_between_members_as_percent_of_their_mean_size": 44.4}, "ωB97M-V against r²SCAN+rVV10": {"on_each_member's_sign": {"agree": 2, "disagree": 0}, "on_each_pair's_order": {"agree": 1, "disagree": 0}, "mean_difference": 0.0, "mean_absolute_difference_as_percent_of_the_mean_size": 7.9, "mean_absolute_difference_in_changes_between_members_as_percent_of_their_mean_size": 66.7}, "RPBE against r²SCAN+rVV10": {"on_each_member's_sign": {"agree": 2, "disagree": 0}, "on_each_pair's_order": {"agree": 1, "disagree": 0}, "mean_difference": 0.02, "mean_absolute_difference_as_percent_of_the_mean_size": 51.3, "mean_absolute_difference_in_changes_between_members_as_percent_of_their_mean_size": 433.3}}}, {"quantity": "the saddle's energy from the gas, in eV", "methods_and_checks": ["A model of a step in thermal atomic layer etching. Materials and reagents are varied systematically, so this pair needn't be a known or workable etch. A star marks what is bound to the surface. Each gas is the one written molecule, though some would condense or form dimers, as those of Al and Ga do strongly. Plane-wave PAW DFT on slabs in the DFT code, with no zero-point terms. A learned potential proposed the structures, r²SCAN+rVV10 converged them, and any other method is a single point on those. This sort missed our check against the temperatures at which chlorosilanes begin to exchange Cl for F on fluoride powders, which tests only an order. Over 14 cases, the path's highest point over the free reagent in r²SCAN+rVV10 put 16 of 22 like pairs (73%) in the measured order, where the mark was 75% and chance gives 50%. No other reagent or sort of surface was tested. Si(CH₃)₄, which doesn't react, lay above SiCl₄ on 5 of the 5 fluorides that have both values, where the mark was 5 of 6. No single step's measured barrier was found. RPBE has no dispersion term, so can put a state that dispersion binds, as it does a large adsorbed molecule, far too high. The methods' agreement is therefore also counted without it. A search with twice the effort and another seed led DFT to a highest saddle or a product over 0.1 eV lower in 8 of 28 repeated cases (by up to 1.19 eV), and to another sort of outcome in 3. On bare oxides alone, it found a lower one in 4 of 7. "], "members": [{"member": "HI", "note": "F* + HI → I* + HF. H goes to a bridging F that isn't bonded to that La atom. The H–F bond is already made at the path's start, and its forming may have a barrier. In r²SCAN+rVV10 this path's own products lie 0.2 eV above the saddle. Its own record lists a doubt. Its saddle is very loose, or another motion's.", "r²SCAN+rVV10": -0.36, "HSE06-D3(BJ)": -0.46, "rev-vdW-DF2": -0.2, "RPBE": 0.3, "ωB97M-V": -0.29}, {"member": "SiI₄", "note": "F* + SiI₄ → I* + SiFI₃. Si goes to a bridging F that isn't bonded to that La atom. Its own record lists a doubt.", "r²SCAN+rVV10": -0.25, "HSE06-D3(BJ)": -0.57, "rev-vdW-DF2": -0.09, "RPBE": 1.26, "ωB97M-V": -0.41}], "agreement": {"margin": 0.03, "all methods but RPBE": {"on_each_member's_sign": {"agree": 2, "disagree": 0}, "on_each_pair's_order": {"agree": 0, "disagree": 1}}, "all methods": {"on_each_member's_sign": {"agree": 0, "disagree": 2}, "on_each_pair's_order": {"agree": 0, "disagree": 1}}, "HSE06-D3(BJ) against r²SCAN+rVV10": {"on_each_member's_sign": {"agree": 2, "disagree": 0}, "on_each_pair's_order": {"agree": 0, "disagree": 1}, "mean_difference": -0.21, "mean_absolute_difference_as_percent_of_the_mean_size": 68.9, "mean_absolute_difference_in_changes_between_members_as_percent_of_their_mean_size": 200.0}, "rev-vdW-DF2 against r²SCAN+rVV10": {"on_each_member's_sign": {"agree": 2, "disagree": 0}, "on_each_pair's_order": {"agree": 1, "disagree": 0}, "mean_difference": 0.16, "mean_absolute_difference_as_percent_of_the_mean_size": 52.5, "mean_absolute_difference_in_changes_between_members_as_percent_of_their_mean_size": 0.0}, "ωB97M-V against r²SCAN+rVV10": {"on_each_member's_sign": {"agree": 2, "disagree": 0}, "on_each_pair's_order": {"agree": 0, "disagree": 1}, "mean_difference": -0.045, "mean_absolute_difference_as_percent_of_the_mean_size": 37.7, "mean_absolute_difference_in_changes_between_members_as_percent_of_their_mean_size": 209.1}, "RPBE against r²SCAN+rVV10": {"on_each_member's_sign": {"agree": 0, "disagree": 2}, "on_each_pair's_order": {"agree": 1, "disagree": 0}, "mean_difference": 1.08, "mean_absolute_difference_as_percent_of_the_mean_size": 355.7, "mean_absolute_difference_in_changes_between_members_as_percent_of_their_mean_size": 772.7}}}, {"quantity": "the adsorption energy, in eV", "methods_and_checks": ["A model of a step in thermal atomic layer etching. Materials and reagents are varied systematically, so this pair needn't be a known or workable etch. A star marks what is bound to the surface. Each gas is the one written molecule, though some would condense or form dimers, as those of Al and Ga do strongly. Plane-wave PAW DFT on slabs in the DFT code, with no zero-point terms. A learned potential proposed the structures, r²SCAN+rVV10 converged them, and any other method is a single point on those. This sort missed our check against the temperatures at which chlorosilanes begin to exchange Cl for F on fluoride powders, which tests only an order. Over 14 cases, the path's highest point over the free reagent in r²SCAN+rVV10 put 16 of 22 like pairs (73%) in the measured order, where the mark was 75% and chance gives 50%. No other reagent or sort of surface was tested. Si(CH₃)₄, which doesn't react, lay above SiCl₄ on 5 of the 5 fluorides that have both values, where the mark was 5 of 6. No single step's measured barrier was found. RPBE has no dispersion term, so can put a state that dispersion binds, as it does a large adsorbed molecule, far too high. The methods' agreement is therefore also counted without it. A search with twice the effort and another seed led DFT to a highest saddle or a product over 0.1 eV lower in 8 of 28 repeated cases (by up to 1.19 eV), and to another sort of outcome in 3. On bare oxides alone, it found a lower one in 4 of 7. "], "members": [{"member": "HI", "note": "F* + HI → I* + HF. Its own record lists a doubt.", "r²SCAN+rVV10": -0.38, "HSE06-D3(BJ)": -0.47, "rev-vdW-DF2": -0.25, "RPBE": 0.2, "ωB97M-V": -0.28}, {"member": "SiI₄", "note": "F* + SiI₄ → I* + SiFI₃. Its own record lists a doubt.", "r²SCAN+rVV10": -0.78, "HSE06-D3(BJ)": -1.09, "rev-vdW-DF2": -0.61, "RPBE": 0.38, "ωB97M-V": -0.84}], "agreement": {"margin": 0.03, "all methods but RPBE": {"on_each_member's_sign": {"agree": 2, "disagree": 0}, "on_each_pair's_order": {"agree": 1, "disagree": 0}}, "all methods": {"on_each_member's_sign": {"agree": 0, "disagree": 2}, "on_each_pair's_order": {"agree": 0, "disagree": 1}}, "HSE06-D3(BJ) against r²SCAN+rVV10": {"on_each_member's_sign": {"agree": 2, "disagree": 0}, "on_each_pair's_order": {"agree": 1, "disagree": 0}, "mean_difference": -0.2, "mean_absolute_difference_as_percent_of_the_mean_size": 34.5, "mean_absolute_difference_in_changes_between_members_as_percent_of_their_mean_size": 55.0}, "rev-vdW-DF2 against r²SCAN+rVV10": {"on_each_member's_sign": {"agree": 2, "disagree": 0}, "on_each_pair's_order": {"agree": 1, "disagree": 0}, "mean_difference": 0.15, "mean_absolute_difference_as_percent_of_the_mean_size": 25.9, "mean_absolute_difference_in_changes_between_members_as_percent_of_their_mean_size": 10.0}, "ωB97M-V against r²SCAN+rVV10": {"on_each_member's_sign": {"agree": 2, "disagree": 0}, "on_each_pair's_order": {"agree": 1, "disagree": 0}, "mean_difference": 0.02, "mean_absolute_difference_as_percent_of_the_mean_size": 13.8, "mean_absolute_difference_in_changes_between_members_as_percent_of_their_mean_size": 40.0}, "RPBE against r²SCAN+rVV10": {"on_each_member's_sign": {"agree": 0, "disagree": 2}, "on_each_pair's_order": {"agree": 0, "disagree": 1}, "mean_difference": 0.87, "mean_absolute_difference_as_percent_of_the_mean_size": 150.0, "mean_absolute_difference_in_changes_between_members_as_percent_of_their_mean_size": 145.0}}}, {"quantity": "the reaction energy, in eV", "methods_and_checks": ["A model of a step in thermal atomic layer etching. Materials and reagents are varied systematically, so this pair needn't be a known or workable etch. A star marks what is bound to the surface. Each gas is the one written molecule, though some would condense or form dimers, as those of Al and Ga do strongly. Plane-wave PAW DFT on slabs in the DFT code, with no zero-point terms. A learned potential proposed the structures, r²SCAN+rVV10 converged them, and any other method is a single point on those. This sort missed our check against the temperatures at which chlorosilanes begin to exchange Cl for F on fluoride powders, which tests only an order. Over 14 cases, the path's highest point over the free reagent in r²SCAN+rVV10 put 16 of 22 like pairs (73%) in the measured order, where the mark was 75% and chance gives 50%. No other reagent or sort of surface was tested. Si(CH₃)₄, which doesn't react, lay above SiCl₄ on 5 of the 5 fluorides that have both values, where the mark was 5 of 6. No single step's measured barrier was found. RPBE has no dispersion term, so can put a state that dispersion binds, as it does a large adsorbed molecule, far too high. The methods' agreement is therefore also counted without it. A search with twice the effort and another seed led DFT to a highest saddle or a product over 0.1 eV lower in 8 of 28 repeated cases (by up to 1.19 eV), and to another sort of outcome in 3. On bare oxides alone, it found a lower one in 4 of 7. "], "members": [{"member": "HI", "note": "F* + HI → I* + HF. Its own record lists a doubt.", "r²SCAN+rVV10": -0.15, "HSE06-D3(BJ)": -0.43, "rev-vdW-DF2": -0.05, "RPBE": 0.17, "ωB97M-V": -0.23}, {"member": "SiI₄", "note": "F* + SiI₄ → I* + SiFI₃. Its own record lists a doubt.", "r²SCAN+rVV10": -0.72, "HSE06-D3(BJ)": -0.8, "rev-vdW-DF2": -0.55, "RPBE": -0.31, "ωB97M-V": -0.8}], "agreement": {"margin": 0.03, "all methods but RPBE": {"on_each_member's_sign": {"agree": 2, "disagree": 0}, "on_each_pair's_order": {"agree": 1, "disagree": 0}}, "all methods": {"on_each_member's_sign": {"agree": 1, "disagree": 1}, "on_each_pair's_order": {"agree": 1, "disagree": 0}}, "HSE06-D3(BJ) against r²SCAN+rVV10": {"on_each_member's_sign": {"agree": 2, "disagree": 0}, "on_each_pair's_order": {"agree": 1, "disagree": 0}, "mean_difference": -0.18, "mean_absolute_difference_as_percent_of_the_mean_size": 41.4, "mean_absolute_difference_in_changes_between_members_as_percent_of_their_mean_size": 35.1}, "rev-vdW-DF2 against r²SCAN+rVV10": {"on_each_member's_sign": {"agree": 2, "disagree": 0}, "on_each_pair's_order": {"agree": 1, "disagree": 0}, "mean_difference": 0.135, "mean_absolute_difference_as_percent_of_the_mean_size": 31.0, "mean_absolute_difference_in_changes_between_members_as_percent_of_their_mean_size": 12.3}, "ωB97M-V against r²SCAN+rVV10": {"on_each_member's_sign": {"agree": 2, "disagree": 0}, "on_each_pair's_order": {"agree": 1, "disagree": 0}, "mean_difference": -0.08, "mean_absolute_difference_as_percent_of_the_mean_size": 18.4, "mean_absolute_difference_in_changes_between_members_as_percent_of_their_mean_size": 0.0}, "RPBE against r²SCAN+rVV10": {"on_each_member's_sign": {"agree": 1, "disagree": 1}, "on_each_pair's_order": {"agree": 1, "disagree": 0}, "mean_difference": 0.365, "mean_absolute_difference_as_percent_of_the_mean_size": 83.9, "mean_absolute_difference_in_changes_between_members_as_percent_of_their_mean_size": 15.8}}}]}